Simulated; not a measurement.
{"formula": "C8H2Cl2O4Zn", "space_group": "P2_1/c", "property": "spin–orbit splittings at the band edges", "method": {"name": "r²SCAN with spin–orbit coupling", "program": "dft", "known_error": "In our tests on 11 semiconductors with no atom heavier than tellurium, r²SCAN's split-off energies were typically 5% under the measured ones (in Carrier and Wei, arXiv:cond-mat/0403409), while its gaps are usually too narrow, and its spin splittings have had only one test against measurement (Sakano et al., arXiv:1205.3005)."}, "notes": ["The bands, and so the gap, were made self-consistent with spin–orbit coupling, with no atom moved.", "The crystal has an inversion, which with time reversal keeps every level twofold, so no band's spins are split.", "Coordinates of k are in the reciprocal axes of the conventional cell.", "The remaining notes are on the crystal's structure and ground state.", "The gap in r²SCAN+rVV10 is typically 20 to 30% too narrow, by our tests."], "structure": {"cell": {"a": 16.872, "b": 7.081, "c": 7.336, "beta": 98.01}, "sites": [["Zn", "4e", 0.0646, 0.2329, 0.1554], ["H", "4e", 0.2202, 0.1477, 0.9611], ["H", "4e", 0.3044, 0.4812, 0.041], ["C", "4e", 0.0951, 0.5914, 0.4025], ["C", "4e", 0.1478, 0.5086, 0.941], ["C", "4e", 0.181, 0.6402, 0.4516], ["C", "4e", 0.2051, 0.6712, 0.9713], ["C", "4e", 0.2385, 0.4983, 0.48], ["C", "4e", 0.2851, 0.6269, 0.0236], ["C", "4e", 0.3184, 0.5418, 0.5327], ["C", "4e", 0.3419, 0.7308, 0.5575], ["O", "4e", 0.0492, 0.7271, 0.3477], ["O", "4e", 0.0712, 0.0776, 0.9158], ["O", "4e", 0.1111, 0.0364, 0.572], ["O", "4e", 0.1466, 0.0775, 0.2907], ["Cl", "4e", 0.3878, 0.1375, 0.0695], ["Cl", "4e", 0.4393, 0.7076, 0.132]], "relaxed_in": "r²SCAN+rVV10", "starting_structure": "a measured one from the Crystallography Open Database"}, "values": {"r²SCAN_gap_without_the_coupling_eV": 3.22, "r²SCAN_gap_with_the_coupling_eV": 3.22, "valence_top_at": "zone-boundary point k = (0.5, 0, 0)", "conduction_bottom_at": "zone-boundary point k = (0.5, 0, 0)", "valence_spin_splitting_meV": 0, "valence_spin_splitting_coefficient_α_eV_Å": 0, "conduction_spin_splitting_meV": 0, "conduction_spin_splitting_coefficient_α_eV_Å": 0}, "ground_state": {"method": "r²SCAN+rVV10", "program": "dft", "energy_above_hull_meV_per_atom": 252, "magnetic_order": "none"}, "notes_on_the_results": {"notes": ["Without the coupling, neither edge is a threefold level that lies clear of the other bands, so no split-off energy is given."]}, "run_times": {"this_property": ["r²SCAN single point, 2 runs (68 atoms): 11 s (12 k-points) and 22 s (50 k-points) on 16 vCPUs (AMD EPYC).", "r²SCAN single point with band energies, 2 runs (68 atoms, 12 k-points): 12 s (bands at 5 k-points) and 25 s (bands at 40 k-points) on 16 vCPUs (AMD EPYC).", "r²SCAN+SOC single point with band energies (68 atoms, 12 k-points, with a search for the band edges over many further k-points): 34 s on 16 vCPUs (AMD EPYC).", "Together these used 28 vCPU-minutes."]}}